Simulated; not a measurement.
{"formula": "Sc2Co", "space_group": "I4/mcm", "property": "a structure, formation energy and energy above competing phases from up to four learned potentials", "method": {"name": "a look by learned potentials, starting from the crystal as relaxed in r²SCAN", "program": "UPET 0.3.1; MACE 0.3.16; ASE 3.30", "run_in": "the learned potential PET-OMATPES", "as_run": ["Learned potentials relaxed the crystal again, with its symmetry kept, so the structure and all values here come from their relaxations and not from DFT's. They give no moments and no gap. This is PET-OMATPES's structure."], "in_general": "Up to four learned potentials, and not DFT, relax the crystal, its elements and its likeliest competing phases: PET-MAD 1.6 and PET-OMATPES, which learned r²SCAN, and PET-OMat and MACE-MPA-0, which learned PBE. The first that suits it gives the values. None has dispersion or tells magnetic orders apart. For nine in ten dense, nonmagnetic crystals, volume was within 1% of r²SCAN's, and energy above competing phases within 25 meV per atom. ASE relaxes each structure, and our own scripts compare their energies. A gas is taken as a solid, with a fixed correction to r²SCAN's gas in the potentials that learned that functional.", "caveats": ["In our tests against r²SCAN, PET-OMATPES's formation energies were typically 0.1 eV too low for each Co (with a scatter of 0.1)."]}, "notes": ["potential | learned from | space group | volume (Å³ per atom) | formation energy (eV per atom) | height above the lowest mixture (meV per atom) | height above the formula's lowest other listed structure (meV per atom)", "In our tests against r²SCAN, PET-OMATPES's formation energies were typically 0.1 eV too low for each Co (with a scatter of 0.1).", "Fixed settings of the potentials' relaxations of a crystal and its competing phases, unless a run says otherwise: BFGS moves the atoms and the cell together, in steps of up to 0.15 Å, until the forces are under 0.003 eV/Å or ten energies in a row lie within 0.04 meV per atom. It stops after 300 steps, or fewer in a cell of over 20 atoms, and has then settled only if its energy moved by under 2 meV per atom in the last fifth of those steps."], "structure": {"cell": {"a": 6.325, "c": 5.623}, "sites": [["Sc", "8h", 0.1797, 0.6797, 0], ["Co", "4a", 0, 0, 0.25]], "relaxed_in": "r²SCAN", "starting_structure": "a measured one from the Crystallography Open Database"}, "values": {"volume_in_a_learned_potential_at_its_own_relaxed_structure_in_Å³_per_atom": 18.33, "formation_energy_in_a_learned_potential_at_its_own_relaxed_structures_in_eV_per_atom": -0.147, "energy_above_competing_phases_in_a_learned_potential_at_its_own_relaxed_structures_in_meV_per_atom": 55}, "notes_on_the_results": {"notes": ["Learned potentials relaxed the crystal again, with its symmetry kept, so the structure and all values here come from their relaxations and not from DFT's. They give no moments and no gap. This is PET-OMATPES's structure.", "Relaxed Sc₂Co: space group I4/mcm, 6 atoms in the primitive cell, 18.33 Å³ per atom, 4.49 g/cm³", "{\"group\": \"I4/mcm\", \"cell\": {\"a\": 6.241, \"c\": 5.648}, \"sites\": [[\"Sc\", \"8h\", 0.1816, 0.6816, 0], [\"Co\", \"4a\", 0, 0, 0.25]]}", "Neighbours: Sc has 4 Co at 2.69 Å and 11 Sc at 3.07 to 3.62 Å. Co has 8 Sc at 2.69 Å and 2 Co at 2.82 Å.", "PET-OMATPES | r²SCAN | I4/mcm | 18.33 | −0.147 | 55 | −41", "PET-OMat | PBE | I4/mcm | 18.71 | −0.255 | 16 | −34", "MACE-MPA-0 | PBE | I4/mcm | 18.18 | −0.257 | 17 | −51", "Each potential's energies are on its own scale. It relaxed the elements too, and the listed phases that were likeliest to compete: 8 compounds of other formulas and one other structure of this formula. In PET-OMATPES the energy above these competing phases is 55 meV per atom, which is the height above the mixture.", "PET-MAD is left out, since it learned from calculations without spin. Given the above, the following numbers count as no result, and can be far off. PET-MAD gave a volume of 18.36 Å³ per atom, a formation energy of −0.323 eV per atom, a height of 32 meV per atom above the lowest mixture and a height of −22 meV per atom above the formula's lowest other listed structure.", "In PET-OMATPES, the lowest mixture is 67% ScCo (from the Materials Project, space group Pm-3m) and 33% elemental Sc (space group P6_3/mmc), by atoms. In PET-OMat and MACE-MPA-0, it is 78% Sc₅Co₂ (from Alexandria, space group C2/c) and 22% ScCo (from the Materials Project, space group Pm-3m), by atoms. In PET-MAD, it is 67% Sc₃Co (structure by analogy, space group P2_12_12_1) and 33% ScCo (from the Materials Project, space group Pm-3m), by atoms. In each potential, the formula's lowest other listed structure is Sc₂Co (structure by analogy, space group Fd-3m).", "Relaxing the crystal took 10 steps in PET-OMATPES (from PET-OMat's result), 6 steps in PET-OMat and 6 steps in MACE-MPA-0."]}, "run_times": {"this_calculation": ["The learned potentials MACE-MPA-0, PET-MAD, PET-OMat and PET-OMATPES, relaxation in each, 14 runs: from 15 s (2 atoms) to 44 s (32 atoms) on 4 vCPUs (AMD EPYC), summing to 7.4 min."]}}